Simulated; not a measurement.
{"formula": "YVO3", "space_group": "Imma", "property": "magnetic ground state among collinear orders", "method": {"name": "r²SCAN+U (U = 1 eV on V)", "program": "dft", "known_error": "On oxides and halides with a U in our tests, it told rightly whether a magnet has a net moment or is an antiferromagnet in 158 of 184, missed measured ordered moments by 0.3 μB on average, and gave an order to 10 of 11 that really have none. Its competing phases and elements may have used any of our builds. Put on one zero, their energies agreed within 0.13 meV per atom in nine of ten, but about one magnetic run in fifty ended in another state."}, "notes": ["The moments are spins alone, and a site's is that within a sphere whose radius is about 0.4 of its atom's shortest bond.", "In our tests on oxides, the gap in r²SCAN with a U missed measured ones by 0.5 eV on average, and was about as often too wide as too narrow.", "With a U, an order of the d orbitals can distort a crystal far more than it really does."], "caution": "Some of these results are doubtful; see the notes after them.", "structure": {"cell": {"a": 5.343, "b": 7.89, "c": 5.389}, "sites": [["Y", "4e", 0, 0.25, 0.4794], ["V", "4a", 0, 0, 0], ["O", "4e", 0, 0.25, 0.8857], ["O", "8g", 0.25, 0.0664, 0.25]], "relaxed_in": "r²SCAN+U (U = 1 eV on V)", "starting_structure": "a calculated one from the Open Quantum Materials Database"}, "values": {"magnetic_order": "antiferromagnetic", "kind_of_order_is_decided_in_this_method": true, "net_moment_μB_per_formula_unit": 0.0, "site_moments_μB": {"V": [1.5, -1.5]}, "list_of_orders": [{"order": "the ground state's order (spins opposed in none of the V–V pairs at 3.79 Å and all at 3.96 Å)", "energy_meV_per_magnetic_atom": -15.2}, {"order": "parallel spins", "energy_meV_per_magnetic_atom": 0}, {"order": "spins opposed in half of the V–V pairs at 3.79 Å and all at 3.96 Å", "energy_meV_per_magnetic_atom": 6.2}, {"order": "spins opposed in half of the V–V pairs at 3.79 Å and half at 3.96 Å", "energy_meV_per_magnetic_atom": 12.6}, {"order": "spins opposed in all of the V–V pairs at 3.79 Å and all at 3.96 Å", "energy_meV_per_magnetic_atom": 29}]}, "ground_state": {"method": "r²SCAN+U", "program": "dft", "energy_above_hull_meV_per_atom": 60}, "notes_on_the_results": {"notes": ["By their coarse meshes of k-points, the list's energies can be several meV off.", "The crystal's relaxation began in space group R-3c with 10 atoms in the primitive cell, and didn't keep that symmetry.", "The crystal lies 60 meV per atom above another structure of this formula, a measured one (COD 1531189) in space group Pnma.", "Spins are parallel out to 3.79 Å, and opposed in all of the V–V pairs at 3.95 Å and in none at 5.34 Å. The spins form alternating (010) layers, 3.9 Å apart. The pairs that O bridges at over 140° are V–O–V at 3.79 Å (149°), all parallel; and V–O–V at 3.95 Å (145°), all opposed.", "This is the lowest state found from eight collinear starts. The list's distances and energies, per V, are from rougher runs with fewer k-points, on the structure relaxed from parallel spins. With the two compared states relaxed and with the full k-points, this state lies 15.6 meV per V below parallel spins. The list leaves out further states, from +19.4 up.", "The electrons with a U may settle in several states, and this is the lowest that a search found in this cell. The orbitals with a U have less symmetry than the starting structure, and the atoms were free to follow. A run that starts from free atoms' orbitals, with high parallel spins, ends instead in another insulating state. That lies 9 meV per atom above the lowest state that a search of the orbitals finds, with both on a starting guess that a learned potential had relaxed and DFT hadn't."]}}